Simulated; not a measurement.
{"formula": "TiCu2", "space_group": "Cmcm", "property": "vacancy", "of": {"defect": "Cu vacancy", "charge": 0}, "method": {"name": "r²SCAN supercell, relaxed in a fixed cell", "program": "dft", "known_error": "In 25 pure metals the vacancy's energy was 0.3 eV from the measured one on average and up to 1.1 eV off; no alloy or metallic compound was checked, and of magnetic compounds only two oxides, whose O vacancies were 0.3 and 0.9 eV too high."}, "notes": ["It is in an antiferromagnetic supercell of 72 atoms that repeats every 10.0 Å.", "In the compound the chemical potential of Cu is at most its element's, and wherever it is lower, the vacancy costs less by as much.", "The remaining notes are on the crystal's structure and ground state.", "r²SCAN can give a metal moments that are too large, or that the real one lacks, and can choose the wrong order."], "values": {"formation_energy_with_its_atom_put_in_its_element_eV": 1.34, "the_same_with_no_atom_moved_eV": 1.54, "element_as": "fcc Cu (space group Fm-3m)", "change_of_net_moment_muB": 0.1}, "structure": {"cell": {"a": 7.958, "b": 4.523, "c": 4.374}, "sites": [["Ti", "4c", 0, 0.2044, 0.25], ["Cu", "8g", 0.1733, 0.6871, 0.25]], "relaxed_in": "r²SCAN", "starting_structure": "a calculated one from the Materials Project"}, "ground_state": {"method": "r²SCAN", "program": "dft", "energy_above_hull_meV_per_atom": 0, "magnetic_order": "antiferromagnetic"}, "notes_on_the_results": {"notes": ["Relaxing moves the nearest atoms: 7 Cu by 0.02 Å outwards on average; 5 Ti by 0.02 to 0.18 Å inwards.", "A learned potential (PET-OMat) gave DFT its first guess, and found no other low minimum by pushing the atoms around this vacancy."]}, "run_times": {"this_property": ["The learned potential PET-OMat, relaxations of a supercell with a vacancy (71 atoms, 1 defect position): 28 s on 16 vCPUs (AMD EPYC).", "r²SCAN relaxation in a fixed cell, 2 runs (18 k-points, spin-polarised, 4 steps): 2.8 min (71 atoms) and 3.4 min (72 atoms) on 16 vCPUs (AMD EPYC).", "r²SCAN single point, 2 runs (spin-polarised): 2.2 min (12 atoms, 960 k-points) and 3.3 min (71 atoms, 18 k-points) on 16 vCPUs (AMD EPYC).", "r²SCAN single point (12 atoms, 108 k-points, spin-polarised): 12 s on 4 vCPUs (AMD EPYC).", "r²SCAN single point (71 atoms, 160 k-points, spin-polarised): 36 min on 32 vCPUs (Intel Xeon).", "Together these used 23 vCPU-hours.", "Its runs, timed or not, include those on the perfect crystal, but not any shared ones behind its element's energy."]}}